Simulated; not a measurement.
{"formula": "PtCrPaO6", "space_group": "P-31c", "property": "Bader charges", "method": {"name": "r²SCAN, with Bader's analysis of the density", "program": "our DFT code", "known_error": "In our tests on over 100 crystals, our DFT code's and VASP's mean charges of an element differed by 0.01 e in the median, and by about 0.3 e at most, in perchlorates, where our DFT code's match a calculation with all the electrons."}, "notes": ["A Bader charge is not an oxidation state: in a salt it's usually smaller, and in an alloy it also counts how the atoms share the space.", "Our own script averages the atoms' charges, and gives any maximum of the density on a bond between two like atoms of a non-metal or metalloid to those atoms.", "The values leave out spin–orbit coupling.", "The remaining notes are on the crystal's structure and ground state.", "Few compounds of Pa have been made, so a missing competing phase is likelier than usual.", "r²SCAN can choose the wrong magnetic order, or give one to a crystal that really has none."], "caution": "The crystal's structure or ground state is in some doubt; see the notes after the results.", "structure": {"cell": {"a": 5.242, "c": 8.842}, "sites": [["Pt", "2c", "1/3", "2/3", 0.25], ["Cr", "2b", 0, 0, 0], ["Pa", "2d", "2/3", "1/3", 0.25], ["O", "12i", 0.0212, 0.3337, 0.122]], "relaxed_in": "r²SCAN", "starting_structure": "a calculated one from the Alexandria database"}, "values": {"mean_charges_e": {"Pt": 1.53, "Cr": 1.93, "Pa": 2.94, "O": -1.07}, "mean_basin_volumes_Å3": {"Pt": 12.5, "Cr": 8.0, "Pa": 15.2, "O": 11.6}}, "ground_state": {"method": "r²SCAN", "program": "our DFT code", "energy_above_hull_meV_per_atom": 149, "magnetic_order": "antiferromagnetic"}, "notes_on_the_results": {"notes": ["The remaining notes are on the crystal's structure and ground state.", "Without a U, the gap in r²SCAN of a compound with moments on an open d shell can be several times too narrow."]}, "run_times": {"this_property": ["Our DFT code, r²SCAN single point with Bader charges (18 atoms, 245 k-points, spin-polarised): 21 s on 16 vCPUs (Intel Xeon)."]}}